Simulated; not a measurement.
{"material": "amorphous SiO₂/largely crystalline HfO₂ with an oxide layer of 75% V and 25% W", "family": "dipole layers between amorphous silica and largely crystalline hafnia", "design": {"dopant": "W", "codopant": "V", "share": 75}, "added_cations_1e14_per_cm2": {"V": 5.44, "W": 1.81}, "method": "Learned potentials made this structure. NEP89 quenched the two films, and PET-MAD relaxed them, and then, with every mass set to 25 u, melted the middle of the stack at 5000 K, held it at 3200 K for 4.5 ps, cooled it to 1400 K in 9 ps and then to 100 K, and relaxed it. r²SCAN at 500 eV (PAW, Γ point, dipole correction) then relaxed it for up to 12 steps, towards 0.12 eV/Å. Atoms tagged 0 stayed where the potentials put them, and those tagged 2 moved as one body. The undoped stacks' and crystalline oxides' values were calculated beforehand in the DFT code, with the same PAW files. A threshold shift is the vacuum step of a blank, which is the same stack with a layer of HfO₂, less this stack's.", "check_against_measurements": "This method missed its check: for six elements, differences between mean shifts were 0.32 V off, where 0.25 was allowed and predicting no change gives 0.44. That supports a large change's direction, and not its size. The other quantities are unchecked. No measured shift was compared for V. No measured shift was compared for W.", "limits": "There is no silicon channel, gate metal or fixed charge, and the layer was put at the interface by hand. The potentials have no explicit long-range electrostatics. PET-MAD's energies favour large dipoles more than r²SCAN's do, so it probably exaggerates differences between layers. The slab's free faces can set its gap. The melt's height is fixed by an assumed volume for each oxide, which the added thickness mostly repeats.", "note": "This is one small glass. Its step scatters from glass to glass by 0.6 to 1.2 V, depending on the layer, so only the mean of many is a prediction. A state's shares are as the DFT code divides it among the atoms, and another division would give other shares.", "zero_of_the_shifts": "The blank only adds HfO₂ to HfO₂, which should shift nothing, yet its vacuum step lies 0.26 ± 0.05 V from that of the stack with no layer, for an unknown cause. So the zero of these shifts is unsure by about that much, and those from the blank were mostly more negative than the measured ones. This layer's mean shift is negative from the blank and positive from the stack with no layer, so the calculation doesn't show which way it moves a threshold.", "threshold_shift_of_all_cells_V": {"mean": -0.19, "standard_error": 0.072, "cells": 119, "mean_from_the_stack_with_no_layer": 0.081}, "r2SCAN": {"vacuum_step_hafnia_less_silica_eV": -0.558, "slab_gap_eV": 2.494, "highest_filled_state_shares": {"Si": 0.0, "O": 0.95, "Hf": 0.05, "V": 0.0, "W": 0.0}, "lowest_empty_state_shares": {"Si": 0.0, "O": 0.31, "Hf": 0.02, "V": 0.5, "W": 0.16}, "threshold_shift_V": -0.403, "largest_force_left_eV_per_angstrom": 0.186, "dopants": {"V": {"effective_coordination_number": 3.84, "oxygen_bond_angstrom": 1.711, "share_of_its_oxygens_on_Si": 0.08, "share_of_its_oxygens_on_Hf": 0.62}, "W": {"effective_coordination_number": 4.6, "oxygen_bond_angstrom": 1.841, "share_of_its_oxygens_on_Si": 0.0, "share_of_its_oxygens_on_Hf": 0.5}}, "Si_O_Si_bridges": 47, "oxygens_on_one_Si": 2, "O_O_bonds": 0}, "structure_from_the_learned_potentials": {"cell_angstrom": [10.5, 10.5, 30.0], "elements": "Si O Si O O Si Si O Si O O O O Si O Si O O O O Si O Si O O Si Si Si O O O O Si O O Si O O O Si O O O Si O Si O O O O O O O Si Si O O O O O O O Si Si Si O Si O O Si O O Hf Hf Hf Hf Hf O O O Hf Hf O Hf Hf O O O O O O Hf O O O O O O Hf Hf O Hf O O O O O O Hf O O O Hf O Hf O Hf Hf O O O O O Hf O Hf O O O O O Hf Hf O Hf Hf O O O O O O O O V O O V O O O O O O O V O O O O O O O V V O O W O W O O V", "tags": "11110010100100000000010111100001010100101010001010110011000111111111001122212222211122112112121211111212111212122212112122121212122112212111212211111111111111111111111111111", "positions_angstrom": [[7.064, 4.745, 9.01], [5.22, 2.665, 12.238], [1.071, 1.129, 12.544], [0.99, 9.991, 12.641], [0.617, 8.298, 5.664], [5.634, 7.336, 8.344], [5.4, 4.07, 11.419], [6.863, 6.361, 8.794], [10.205, 9.257, 11.937], [8.092, 10.269, 7.74], [0.619, 5.64, 5.799], [4.964, 8.012, 9.634], [3.835, 1.949, 5.174], [0.667, 4.243, 6.63], [4.625, 6.351, 7.518], [8.202, 0.136, 6.146], [4.425, 3.103, 7.415], [7.179, 9.641, 5.334], [0.771, 4.534, 8.228], [8.822, 2.155, 8.374], [4.677, 1.736, 8.253], [5.783, 4.081, 9.806], [8.435, 2.931, 7.007], [2.349, 8.617, 9.554], [6.734, 4.755, 12.104], [2.874, 5.927, 11.38], [3.126, 0.916, 10.646], [1.352, 7.004, 6.26], [7.817, 1.752, 6.023], [5.42, 7.312, 5.172], [9.778, 3.491, 6.307], [10.405, 9.349, 10.309], [3.579, 0.453, 5.816], [8.24, 2.619, 12.091], [2.006, 3.444, 6.197], [3.691, 8.539, 10.466], [9.753, 10.49, 5.665], [1.272, 7.04, 7.893], [3.428, 7.442, 11.629], [5.799, 8.831, 5.738], [3.944, 10.049, 11.006], [2.869, 7.014, 5.711], [2.542, 1.568, 12.029], [7.788, 0.97, 8.788], [6.238, 1.427, 8.577], [0.658, 9.84, 6.161], [8.3, 4.429, 10.033], [2.009, 0.063, 5.607], [10.479, 6.285, 10.127], [0.725, 9.852, 7.77], [8.04, 0.664, 10.328], [8.914, 10.226, 12.452], [3.978, 0.544, 7.394], [3.627, 3.347, 6.019], [10.472, 6.214, 11.757], [1.813, 0.597, 9.751], [5.976, 8.555, 7.331], [4.214, 4.76, 5.42], [7.401, 4.099, 7.53], [1.477, 5.785, 12.224], [10.054, 7.697, 12.333], [4.003, 1.894, 9.727], [8.202, 4.216, 11.652], [1.111, 5.903, 9.026], [8.862, 1.194, 11.604], [3.991, 4.805, 11.565], [1.158, 9.694, 9.309], [9.408, 5.1, 12.288], [4.566, 9.791, 5.256], [4.319, 6.324, 5.916], [10.436, 1.564, 11.454], [2.501, 5.744, 9.808], [6.874, 4.457, 23.296], [9.462, 2.704, 24.395], [4.211, 9.706, 24.387], [10.487, 3.115, 20.395], [9.464, 9.704, 24.392], [8.315, 0.957, 24.82], [5.465, 6.205, 22.812], [2.744, 6.206, 23.007], [1.628, 4.457, 23.299], [7.724, 6.271, 19.982], [1.337, 9.665, 19.095], [1.554, 5.145, 17.577], [9.461, 6.203, 24.394], [5.505, 4.46, 24.771], [9.317, 4.723, 20.345], [7.85, 6.671, 17.92], [0.255, 7.959, 24.761], [3.959, 4.082, 20.684], [6.574, 10.04, 19.012], [1.628, 7.957, 23.291], [6.771, 3.787, 17.089], [8.314, 4.457, 24.823], [9.647, 1.296, 20.104], [0.254, 4.452, 24.768], [7.718, 0.529, 15.689], [1.532, 1.201, 21.131], [5.339, 9.394, 20.589], [2.559, 8.161, 19.293], [7.041, 0.888, 21.136], [6.877, 7.952, 23.292], [4.394, 0.611, 20.917], [2.741, 2.709, 23.011], [8.783, 9.585, 20.401], [3.922, 2.253, 14.938], [4.222, 9.331, 18.775], [0.216, 2.699, 22.813], [3.344, 2.178, 20.63], [7.995, 6.203, 23.001], [6.684, 4.905, 21.122], [5.462, 2.715, 22.811], [6.878, 0.957, 23.293], [2.741, 9.708, 22.999], [2.988, 2.2, 16.802], [5.504, 0.958, 24.76], [4.833, 5.772, 20.894], [6.875, 9.405, 14.72], [8.315, 7.95, 24.82], [8.178, 8.02, 15.441], [7.99, 2.708, 23.006], [3.064, 7.96, 24.818], [3.448, 0.121, 16.624], [4.212, 2.708, 24.397], [1.32, 8.062, 21.133], [1.625, 0.956, 23.293], [9.355, 8.994, 17.844], [3.064, 0.955, 24.818], [5.861, 8.028, 13.669], [0.213, 9.708, 22.807], [5.505, 7.957, 24.764], [0.257, 10.052, 20.633], [5.352, 5.142, 17.316], [3.064, 4.46, 24.828], [4.213, 6.207, 24.397], [0.382, 6.179, 20.745], [5.464, 9.702, 22.804], [5.607, 1.375, 17.133], [3.558, 4.278, 17.284], [3.242, 1.936, 18.709], [0.22, 6.202, 22.814], [1.867, 6.184, 19.342], [0.255, 0.952, 24.767], [7.987, 9.704, 23.01], [7.926, 0.396, 19.816], [0.621, 1.829, 13.935], [9.167, 2.686, 16.044], [5.292, 2.025, 13.913], [5.591, 6.017, 19.042], [3.127, 8.091, 14.639], [2.528, 7.482, 17.344], [4.282, 5.717, 13.815], [10.343, 6.173, 17.372], [6.686, 7.771, 21.059], [4.024, 7.764, 20.71], [0.312, 2.266, 15.616], [5.733, 0.386, 13.8], [1.748, 5.888, 15.53], [9.376, 7.263, 20.224], [7.972, 1.589, 18.25], [0.844, 3.607, 18.676], [1.337, 4.354, 21.256], [1.412, 3.494, 16.036], [4.878, 10.274, 17.377], [1.873, 7.521, 15.729], [5.685, 9.254, 16.289], [5.271, 6.595, 16.048], [7.433, 2.076, 16.637], [6.543, 2.688, 14.794], [9.152, 7.567, 16.942], [1.044, 1.123, 16.536], [0.3, 8.146, 15.715], [4.633, 7.102, 14.49]]}, "structure_after_r2SCAN": {"cell_angstrom": [10.5, 10.5, 30.0], "elements": "Si O Si O O Si Si O Si O O O O Si O Si O O O O Si O Si O O Si Si Si O O O O Si O O Si O O O Si O O O Si O Si O O O O O O O Si Si O O O O O O O Si Si Si O Si O O Si O O Hf Hf Hf Hf Hf O O O Hf Hf O Hf Hf O O O O O O Hf O O O O O O Hf Hf O Hf O O O O O O Hf O O O Hf O Hf O Hf Hf O O O O O Hf O Hf O O O O O Hf Hf O Hf Hf O O O O O O O O V O O V O O O O O O O V O O O O O O O V V O O W O W O O V", "tags": "11110010100100000000010111100001010100101010001010110011000111111111001122212222211122112112121211111212111212122212112122121212122112212111212211111111111111111111111111111", "positions_angstrom": [[7.085, 4.759, 9.006], [5.4, 2.824, 12.302], [1.193, 1.216, 12.542], [1.083, 10.074, 12.636], [0.617, 8.298, 5.664], [5.634, 7.336, 8.344], [5.482, 4.2, 11.451], [6.863, 6.361, 8.794], [10.316, 9.323, 11.943], [8.092, 10.269, 7.74], [0.619, 5.64, 5.799], [4.974, 8.002, 9.638], [3.835, 1.949, 5.174], [0.667, 4.243, 6.63], [4.625, 6.351, 7.518], [8.202, 0.136, 6.146], [4.425, 3.103, 7.415], [7.179, 9.641, 5.334], [0.771, 4.534, 8.228], [8.822, 2.155, 8.374], [4.677, 1.736, 8.253], [5.806, 4.133, 9.827], [8.435, 2.931, 7.007], [2.373, 8.65, 9.512], [6.846, 4.905, 12.034], [2.91, 5.965, 11.38], [3.176, 0.941, 10.617], [1.352, 7.004, 6.26], [7.817, 1.752, 6.023], [5.42, 7.312, 5.172], [9.778, 3.491, 6.307], [10.451, 9.425, 10.322], [3.579, 0.453, 5.816], [8.312, 2.706, 12.022], [2.006, 3.444, 6.197], [3.7, 8.566, 10.441], [9.753, 10.49, 5.665], [1.272, 7.04, 7.893], [3.386, 7.504, 11.61], [5.799, 8.831, 5.738], [3.989, 10.073, 10.956], [2.869, 7.014, 5.711], [2.645, 1.625, 11.98], [7.788, 0.97, 8.788], [6.238, 1.427, 8.577], [0.658, 9.84, 6.161], [8.364, 4.467, 9.978], [2.009, 0.063, 5.607], [10.543, 6.336, 10.132], [0.725, 9.852, 7.77], [8.113, 0.682, 10.332], [9.021, 10.325, 12.503], [3.978, 0.544, 7.394], [3.627, 3.347, 6.019], [10.545, 6.275, 11.76], [1.857, 0.638, 9.722], [5.976, 8.555, 7.331], [4.214, 4.76, 5.42], [7.401, 4.099, 7.53], [1.528, 5.805, 12.232], [10.166, 7.768, 12.334], [4.043, 1.938, 9.723], [8.282, 4.305, 11.603], [1.146, 5.898, 9.026], [8.943, 1.285, 11.575], [4.055, 4.899, 11.668], [1.192, 9.737, 9.296], [9.478, 5.167, 12.265], [4.566, 9.791, 5.256], [4.319, 6.324, 5.916], [10.519, 1.631, 11.476], [2.54, 5.722, 9.811], [7.889, 4.719, 23.124], [10.476, 2.965, 24.223], [5.226, 9.968, 24.215], [11.589, 3.417, 19.978], [10.478, 9.965, 24.22], [9.329, 1.219, 24.648], [6.48, 6.466, 22.64], [3.758, 6.468, 22.835], [2.642, 4.718, 23.127], [8.729, 6.542, 19.722], [2.374, 9.928, 18.918], [2.491, 5.602, 17.203], [10.475, 6.464, 24.222], [6.52, 4.721, 24.599], [10.392, 4.987, 19.901], [8.823, 7.156, 17.715], [1.27, 8.22, 24.589], [4.973, 4.436, 20.632], [7.586, 10.346, 18.876], [2.642, 8.219, 23.119], [7.653, 4.182, 17.026], [9.328, 4.718, 24.651], [10.763, 1.588, 19.839], [1.269, 4.714, 24.596], [8.632, 1.052, 15.429], [2.629, 1.45, 20.982], [6.353, 9.635, 20.41], [3.541, 8.399, 19.128], [8.156, 1.25, 20.958], [7.891, 8.213, 23.12], [5.509, 0.897, 20.742], [3.755, 2.97, 22.839], [9.837, 9.906, 20.247], [4.54, 2.516, 15.065], [5.238, 9.534, 18.616], [1.231, 2.96, 22.641], [4.463, 2.491, 20.645], [9.01, 6.464, 22.829], [7.735, 5.206, 20.904], [6.477, 2.976, 22.639], [7.893, 1.218, 23.121], [3.755, 9.969, 22.827], [3.577, 2.589, 16.928], [6.518, 1.22, 24.588], [5.883, 6.102, 20.719], [7.799, 9.893, 14.489], [9.329, 8.211, 24.648], [9.151, 8.556, 15.241], [9.005, 2.97, 22.834], [4.079, 8.222, 24.646], [4.317, 0.528, 16.68], [5.226, 2.97, 24.225], [2.328, 8.313, 20.948], [2.64, 1.218, 23.121], [10.358, 9.436, 17.664], [4.079, 1.217, 24.646], [6.842, 8.461, 13.467], [1.228, 9.969, 22.635], [6.52, 8.219, 24.592], [1.312, 10.37, 20.462], [6.198, 5.488, 17.093], [4.078, 4.722, 24.656], [5.228, 6.469, 24.225], [1.357, 6.457, 20.575], [6.478, 9.964, 22.632], [6.59, 1.696, 17.079], [4.397, 4.645, 17.054], [4.248, 2.346, 18.718], [1.235, 6.464, 22.642], [2.727, 6.474, 19.08], [1.269, 1.213, 24.595], [9.002, 9.966, 22.838], [8.967, 0.699, 19.627], [0.92, 1.975, 13.923], [9.944, 3.282, 15.975], [5.845, 2.344, 13.982], [6.536, 6.325, 18.812], [4.128, 8.638, 14.506], [3.503, 7.73, 17.136], [5.151, 6.329, 13.44], [11.263, 6.593, 17.039], [7.664, 8.017, 20.858], [4.994, 8.029, 20.564], [0.999, 2.698, 15.53], [6.395, 0.747, 13.814], [2.714, 6.359, 15.184], [10.321, 7.53, 20.149], [8.953, 1.933, 18.091], [1.987, 3.84, 18.237], [2.308, 4.606, 21.035], [2.15, 3.917, 15.679], [5.794, 10.602, 17.275], [2.856, 7.981, 15.512], [6.587, 9.663, 16.11], [6.222, 6.899, 15.777], [8.24, 2.458, 16.554], [7.121, 3.121, 14.732], [10.101, 8.04, 16.726], [1.72, 1.601, 16.554], [1.316, 8.653, 15.53], [5.594, 7.579, 14.281]]}, "run_times": ["melt and quench of 2 cells with the learned potential PET-MAD, 64 runs (173 atoms): 3,516 to 6,441 s each on 4 vCPUs (AMD EPYC).", "r²SCAN relaxation, 128 runs (173 atoms): 107 to 1,546 s each on 16 vCPUs (AMD EPYC, Intel Xeon).", "HSE06 single point, 4 runs (173 atoms): 647 to 3,188 s each on 16 vCPUs (AMD EPYC, Intel Xeon)."]}